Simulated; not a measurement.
{"material": "amorphous Si₅₈Al₁₅B₁₄Sr₁₃ oxynitride with 50% N", "nominal_atomic_percent": {"Al": 6.3, "B": 5.88, "N": 28.99, "O": 28.99, "Si": 24.37, "Sr": 5.46}, "how_its_cells_were_made": "The learned potential PET-MAD-S 1.6 cooled 6 melts of about 100 atoms (starting temperature 3900 to 4300 K) at 110 to 120 K/ps, with its pressure corrected to DFT's, to 45% of their starting temperature, and then to 300 K in a few ps. VASP, in r²SCAN+rVV10 without spin, then relaxed each glass's atoms and volume at 0 K. Springs kept the hot anions from pairing. So fast a quench leaves more disorder than a real glass has, and the composition may really crystallise or unmix.", "cell": "Number 3 of 6. One cell's values scatter about the glass's.", "atoms_in_the_cell": {"Al": 6, "B": 6, "N": 28, "O": 29, "Si": 24, "Sr": 5}, "structure": {"method": "A learned potential's quench, last relaxed in r²SCAN+rVV10 by our DFT code.", "cubic_cell_side_angstrom": 10.624, "positions_angstrom": {"Al": [[5.59, 2.9, 2.51], [4.25, 9.62, 8.82], [2.87, 1.39, 7.55], [8.5, 3.33, 1.98], [7.58, 0.64, 4.62], [7.81, 7.76, 1.24]], "B": [[2.39, 3.9, 8.81], [0.23, 0.56, 6.24], [7.68, 3.33, 5.35], [6.29, 1.54, 9.12], [5.54, 0.27, 3.2], [10.4, 6.63, 9.08]], "N": [[8.43, 10.43, 3.27], [2.77, 5.17, 1.81], [0.27, 0.22, 2.06], [2.99, 6.18, 4.6], [0.58, 1.25, 9.92], [6.22, 1.15, 2.32], [6.39, 3.12, 6.16], [4.41, 5.99, 9.92], [1.51, 0.34, 6.85], [8.67, 4.27, 5.65], [3.91, 8.73, 5.05], [9.92, 0.66, 7.4], [7.53, 6.88, 9.68], [0.78, 6.97, 10.02], [6.27, 6.68, 1.33], [7.55, 1.68, 8.42], [7.57, 9.55, 0.83], [8.63, 1.65, 1.15], [5.44, 8.61, 9.82], [5.17, 4.02, 1.1], [5.54, 0.54, 4.69], [8.04, 4.59, 0.6], [7.91, 9.49, 8.63], [10.5, 8.68, 4.11], [9.8, 7.31, 7.99], [2.75, 3.64, 10.18], [0.56, 2.87, 1.15], [1.96, 2.93, 7.92]], "O": [[7.28, 7.28, 7.01], [2.91, 8.11, 8.88], [10.58, 0.63, 4.86], [2.64, 1.21, 1.1], [4.98, 9.88, 7.24], [4.61, 2.94, 3.99], [7.78, 2.34, 4.39], [5.91, 0.45, 9.82], [3.99, 6.77, 7.07], [3.19, 0.35, 8.92], [8.14, 7.09, 4.4], [7.72, 0.14, 6.22], [7.53, 4.41, 8.42], [5.49, 2.65, 8.81], [9.77, 3.84, 3.08], [3.95, 1.96, 6.29], [5.64, 6.48, 5.12], [9.82, 5.28, 9.38], [0.69, 3.83, 5.23], [5.08, 9.69, 2.78], [2.57, 10.12, 3.04], [3.45, 7.73, 2.46], [0.67, 9.39, 8.88], [10.43, 6.03, 4.18], [2.41, 5.29, 8.31], [9.23, 7.23, 2.08], [6.99, 4.06, 2.75], [6.5, 8.88, 5.16], [2.04, 9.23, 0.54]], "Si": [[10.28, 1.45, 0.86], [9.58, 7.36, 3.69], [6.79, 9.67, 9.95], [5.77, 7.03, 10.32], [10.09, 10.21, 3.55], [1.51, 8.43, 9.86], [8.22, 7.79, 8.25], [1.78, 2.31, 0.11], [5.19, 2.17, 5.32], [3.72, 9.04, 3.36], [6.56, 4.99, 1.41], [0.66, 0.33, 8.46], [1.87, 10.45, 1.59], [3.45, 6.51, 8.61], [3.1, 6.24, 2.97], [6.98, 7.36, 5.45], [8.27, 0.28, 7.69], [9.95, 4.48, 4.58], [6.74, 3.12, 7.83], [8.19, 5.24, 9.69], [4.15, 7.05, 5.45], [7.71, 0.35, 1.81], [3.76, 4.71, 0.48], [5.23, 9.72, 5.68]], "Sr": [[0.23, 5.36, 1.2], [2.91, 4.2, 6.04], [10.12, 3.44, 7.58], [1.42, 2.36, 3.41], [0.95, 8.22, 6.33]]}}, "density": {"method": "The volume that VASP's r²SCAN+rVV10 gave after the learned potential's quench.", "known_error": "It was 4% from the measured density (root mean square) in 45 oxide glasses and dense films.", "g_per_cm3": 3.04}, "thermal_conductivity": {"method": "Calculated by the harmonic theory of Allen and Feldman, in r²SCAN+rVV10 without spin, by our plane-wave PAW DFT code. That relaxed the cell's atoms again at its volume, to 0.003 eV/Å, and found its force constants by perturbation theory, at 500 eV and Γ. They were interpolated to 4×4×4 wavevectors, with the long-ranged forces of the Born charges. A mode's diffusivity sums its couplings to the others by the heat flux, and we gave that sum's delta function a Gaussian's standard deviation of 1.7 meV, which is four spacings of the lower half of the modes. The modes have Bose–Einstein statistics, and the structure is frozen at every temperature. Anharmonicity, the long free paths of sound waves, any electrons' heat and a film's interfaces are left out.", "known_error": "It usually reads low, and it failed its check on films. For about 55 bulk oxide glasses at room temperature, it gave a median 0.8 of the measured value, and 0.65 to 1.1 for eight in ten. About a quarter of those were measured as diffusivities, which we multiplied by our own heat capacities. For 19 oxide and nitride films the median was 0.8 too, but that range was 0.5 to 1.6, and it predicted the changes between one laboratory's films no better than assuming none. In–Zn and In–Ga–Zn oxides read 0.45 to 0.75, and no oxide of Hf or Zr could be checked. Other temperatures are nearly unchecked, and the cold values can be much lower still, as Si₃N₄'s was at 100 K.", "at_300_k_w_per_m_k": 0.915, "along_x_y_and_z_at_300_k_w_per_m_k": [0.72, 1.0, 1.02], "by_temperature_w_per_m_k": {"100 K": 0.402, "150 K": 0.591, "200 K": 0.731, "250 K": 0.836, "300 K": 0.915, "400 K": 1.02, "500 K": 1.09, "600 K": 1.13}}, "dielectric_response": {"method": "Perturbation theory in r²SCAN+rVV10 by our DFT code, on a shifted 2×2×2 mesh, with the ions' part from the harmonic modes at Γ. One soft mode can dominate that part in a cell.", "known_error": "These weren't themselves checked against measurements. In 356 oxide cells both constants were a median 2% above those of a method in VASP, whose static constant erred by about 25% against measured oxides. That one was 1.6 to 1.8 times too high for five of nine films with much La or Zr, and only 0.4 to 0.6 of the four highest measured constants, those of Nb₂O₅, SrTa₂O₆, LaLuO₃ and a bismuth borate.", "electronic_dielectric_constant": 3.22, "static_dielectric_constant": 8.73, "mean_born_charges_e": {"Al": 2.76, "B": 1.93, "N": -2.21, "O": -1.89, "Si": 3.17, "Sr": 2.47}}, "run_times": ["r²SCAN+rVV10 relaxation, perturbation theory with a field and Allen–Feldman sums in our DFT code (98 atoms): 419 s on 16 vCPUs (AMD EPYC)."]}